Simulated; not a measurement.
{"formula": "Ag2CrF8", "space_group": "P-1", "property": "band gap", "method": {"name": "HSE06, without phonons or spin–orbit coupling", "program": "dft", "known_error": "In our tests on 44 magnetic insulators of 3d metals, HSE06 missed the measured gap, mostly an edge of absorption, by 0.7 eV on average, and was usually too wide."}, "notes": ["Whether the gap is direct is judged in the zone of the magnetic cell, which is twice as large as the crystal's primitive cell and folds its bands.", "HSE06 can hold up moments and open a false gap in a compound that is really a metal, as many with one d electron or a mixed valence are.", "The remaining notes are on the crystal's structure and ground state.", "r²SCAN can choose the wrong magnetic order, or give one to a crystal that really has none."], "structure": {"cell": {"a": 4.219, "b": 5.315, "c": 6.708, "alpha": 68.28, "beta": 90.03, "gamma": 91.8}, "sites": [["Ag", "2i", 0.2291, 0.2916, 0.4131], ["Cr", "1a", 0, 0, 0], ["F", "2i", 0.2525, 0.0986, 0.7564], ["F", "2i", 0.2283, 0.7101, 0.1308], ["F", "2i", 0.2413, 0.2018, 0.1084], ["F", "2i", 0.2692, 0.7044, 0.5711]], "relaxed_in": "r²SCAN", "starting_structure": "a calculated one from the Alexandria database"}, "values": {"band_gap_eV": 1.94, "gap_type": "direct", "least_direct_gap_eV": 1.94}, "ground_state": {"method": "r²SCAN", "program": "dft", "energy_above_hull_meV_per_atom": 55, "band_gap_eV": 0.1, "magnetic_order": "antiferromagnetic"}, "run_times": {"this_property": ["HSE06 single point with band energies (22 atoms, 3×3×3 k-mesh, bands at 8 k-points, spin-polarised): 65 s on 16 vCPUs (AMD EPYC)."]}}